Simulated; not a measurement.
{"formula": "Ba2CaWO6", "space_group": "Fm-3m", "property": "Seebeck coefficient against doping and temperature", "of": {"carriers": "holes"}, "method": {"name": "Boltzmann equation at a constant relaxation time, on HSE06's bands with spin–orbit coupling, as our own script fitted them to its levels and r²SCAN's", "program": "The DFT code and BoltzTraP2 26.3.1", "known_error": "In our only tests with gaps over 1 eV in r²SCAN, on three oxides and TiCoSb, whose gaps reach 2.2 eV, it fell short of all 14 measured coefficients, typically by a third."}, "notes": ["BoltzTraP2 interpolated the bands from 66 k-points that symmetry leaves distinct, and misses further points near the edges by about 1 meV.", "Each mass is that of one parabolic band with as many holes and the same conductivity or Seebeck coefficient.", "While one sign of carrier conducts, the coefficient depends on how the relaxation time changes with energy, and not on its length. The second set of values has scattering in proportion to the density of states, which in doped crystals missed measurements by more, nearly always falling short, and sometimes had the wrong sign.", "Doping only moves the Fermi level in the static crystal's bands, which is crude at 10²¹ per cm³. Phonon drag and polarons are left out, and whether the crystal can be so doped or so heated isn't calculated.", "The remaining notes are on the crystal's structure and ground state.", "In a wide-gap oxide of Ti, V, Nb, Ta, Mo or W, the gap in r²SCAN is typically 0 to 15% below the measured edge of absorption, by our tests."], "caution": "Some of these results are doubtful; see the notes after them.", "structure": {"cell": {"a": 8.405}, "sites": [["Ba", "8c", 0.25, 0.25, 0.25], ["Ca", "4a", 0, 0, 0], ["W", "4b", 0.5, 0.5, 0.5], ["O", "24e", 0.2711, 0, 0]], "relaxed_in": "r²SCAN", "starting_structure": "a calculated one from the Materials Project"}, "values": {"net_doping_per_cm3": [1e+18, 1e+19, 1e+20, 1e+21], "seebeck_coefficient_microvolt_per_K": {"300 K": [758, 559, 362, 174], "600 K": [824, 626, 428, 230], "900 K": [855, 656, 458, 259]}, "seebeck_coefficient_with_scattering_by_density_of_states_microvolt_per_K": {"300 K": [702, 504, 311, 147], "600 K": [799, 600, 403, 211], "900 K": [834, 636, 438, 240]}, "conductivity_over_relaxation_time_1e18_per_ohm_m_s": {"300 K": [0.012, 0.12, 1.2, 11], "600 K": [0.011, 0.11, 1.1, 11], "900 K": [0.0098, 0.098, 0.98, 9.6]}, "fermi_level_below_the_valence_band_top_eV": {"300 K": [-0.16, -0.1, -0.04, 0.04], "600 K": [-0.37, -0.25, -0.13, 0.0], "900 K": [-0.61, -0.43, -0.25, -0.06]}, "conductivity_mass_in_electron_masses": {"300 K": [2.4, 2.4, 2.4, 2.5], "600 K": [2.6, 2.6, 2.6, 2.6], "900 K": [2.9, 2.9, 2.9, 2.9]}, "seebeck_mass_in_electron_masses": {"300 K": [7.7, 7.7, 7.7, 7.6], "600 K": [6.5, 6.5, 6.5, 6.2], "900 K": [5.5, 5.5, 5.4, 5.3]}, "highest_power_factor_over_relaxation_time_1e10_W_per_m_K2_s": {"300 K": 34, "600 K": 57, "900 K": 65}, "doping_at_that_power_factor_per_cm3": {"300 K": 1e+21, "600 K": 1e+21, "900 K": 1e+21}, "seebeck_coefficient_at_that_power_factor_microvolt_per_K": {"300 K": 174, "600 K": 230, "900 K": 259}, "gap_of_these_bands_eV": 4.25}, "ground_state": {"method": "r²SCAN", "program": "dft", "energy_above_hull_meV_per_atom": 0, "magnetic_order": "none"}, "notes_on_the_results": {"notes": ["The bands are r²SCAN's, corrected by a fit to HSE06's own levels at 52 k-points. Near the edges the fit misses a point that is left out of it by about 1 meV, on average.", "The bands have a gap of 4.25 eV, against a gap of 3.25 eV in r²SCAN with spin–orbit coupling.", "Within 0.3 eV of their top, the valence bands have maxima at Γ (one valley, shared by 3 bands).", "The highest power factor is sought among the dopings of 10¹⁷ to 10²¹ per cm³ that give the coefficient the carriers' own sign, and leave the Fermi level within 0.5 eV of the gap. At 300, 600 and 900 K it is still rising at one of those limits."]}, "run_times": {"this_property": ["r²SCAN+SOC single point with band energies, 2 runs (10 atoms, 4×4×4 k-mesh): 7 s (bands at 20 k-points) and 17 s (bands at 67 k-points) on 16 vCPUs (Intel Xeon).", "r²SCAN+SOC single point with band energies, 3 runs (10 atoms, 4×4×4 k-mesh): from 13 s (bands at 3 k-points) to 23 s (bands at 4 k-points) on 4 vCPUs (Intel Xeon), summing to 57 s.", "Gaussian-process model of a hybrid's correction to the bands, 3 runs: 1 s each on 4 vCPUs (AMD EPYC), summing to 3 s.", "HSE06+SOC single point with band energies, 2 runs (10 atoms, 3×3×3 k-mesh, light settings): 49 s (bands at 20 k-points) and 1.9 min (bands at 28 k-points) on 16 vCPUs (Intel Xeon).", "BoltzTraP2, band interpolation and Boltzmann transport (10 atoms, 12 bands, 66 irreducible k-points): 7 s on 4 vCPUs (AMD EPYC).", "BoltzTraP2, band interpolation and search for valleys (10 atoms, 12 bands, 66 irreducible k-points): 3 s on 4 vCPUs (AMD EPYC).", "Together these used 55 vCPU-minutes."]}}